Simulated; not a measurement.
{"formula": "Ti4Ir2Pt3", "space_group": "C2/m", "property": "a calculation that gave no result", "of": {"calculation": "magnetocrystalline anisotropy", "settings": {"functional": "r2SCAN", "self-consistent": false}}, "method": {"name": "magnetocrystalline anisotropy, for the crystal as relaxed in r²SCAN", "program": "dft"}, "notes": ["The remaining notes are on the crystal's structure and ground state.", "r²SCAN can give a metal moments that are too large, or that the real one lacks, and can choose the wrong order."], "caution": "The crystal's structure or ground state is in some doubt; see the notes after the results.", "structure": {"cell": {"a": 8.537, "b": 3.934, "c": 8.35, "beta": 103.66}, "sites": [["Ti", "4i", 0.0207, 0, 0.3357], ["Ti", "4i", 0.3327, 0, 0.1108], ["Ir", "4i", 0.3303, 0, 0.7839], ["Pt", "2a", 0, 0, 0], ["Pt", "4i", 0.3367, 0, 0.4356]], "relaxed_in": "r²SCAN", "starting_structure": "a calculated one from the Alexandria database"}, "ground_state": {"method": "r²SCAN", "program": "dft", "energy_above_hull_meV_per_atom": 72, "magnetic_order": "ferromagnetic", "kind_of_order_is_decided_in_this_method": false}, "notes_on_the_results": {"notes": ["The anisotropy is not settled, since the spins' response to spin–orbit coupling could not be solved.", "The remaining notes are on the crystal's structure and ground state.", "The magnetic order is undecided, since the lowest states are too close to rank with confidence."]}, "run_times": {"this_calculation": ["r²SCAN single point with force-theorem magnetic anisotropy, stopped by an error (9 atoms, 300 k-points, spin-polarised): 39 s on 16 vCPUs (AMD EPYC)."]}}